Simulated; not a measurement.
{"title": "Surface group's replacement, on hydroxylated rutile SnO₂(110), with 4.7 terminal OH and 4.7 bridging OH per nm²: MeSO₃H replaces a surface OH with O₃SMe, releasing H₂O", "sort": "surface group's replacement", "process": "Steps of this sort occur in a surface's treatment before or during atomic layer deposition. These molecules and this surface are one of many combinations that were calculated for comparison, and need not be a working process.", "equation": "OH* + MeSO₃H → O₃SMe* + H₂O", "notation": "A star marks what is bound to the surface.", "surface": "hydroxylated rutile SnO₂(110), with 4.7 terminal OH and 4.7 bridging OH per nm²", "molecules": ["MeSO₃H, methanesulfonic acid", "H₂O, water"], "series": [{"series": "on several surfaces: MeSO₃H replaces a surface OH with O₃SMe, releasing H₂O", "what_changes": "the surface", "here": "hydroxylated rutile SnO₂(110), with 4.7 terminal OH and 4.7 bridging OH per nm²"}, {"series": "on hydroxylated rutile SnO₂(110), with 4.7 terminal OH and 4.7 bridging OH per nm²: HY replaces a surface OH with Y, releasing H₂O", "what_changes": "the molecule HY", "here": "MeSO₃H"}], "method": {"slab": "The slab was cut from the bulk crystal, with 4 trilayers, of which the lowest 2 are held. Water was split on it, at places that were sought with the learned potential PET-MAD and ranked in r²SCAN+rVV10. Its back has the same ending, which is held too. The cell has r²SCAN+rVV10's own lattice constants. Binding on this face changes with the number of layers. On the bare slab, split water is bound about 0.1 eV (6%) more weakly than with five or six. For this record DFT relaxed all but the 90 held atoms of the slab's 180 (Sn₄₈H₂₄O₁₀₈), in a periodic cell of 11.71 by 11.71 Å at 70° (1.29 nm²) that is 32.5 Å high.", "dft": "Plane-wave PAW DFT in our DFT code, with a cutoff of 540 eV (around which the plane waves fade out), the Γ point alone, Gaussian smearing of 0.01 eV and a dipole correction. Each gas is one molecule in a box, at the same cutoff. Structures were converged on r²SCAN+rVV10's own forces, to 0.03 eV/Å unless a doubt says otherwise, by our optimiser, in which a learned potential only chooses the next point. Each energy is then a single point with a search for lower electronic states, magnetic ones included. The values in HSE06-D3(BJ), rev-vdW-DF2 and RPBE are such single points on r²SCAN+rVV10's structures, and not those methods' own minima or saddles. RPBE has no dispersion term, so can put a state that dispersion binds, as it does a large adsorbed molecule, far too high.", "search": "Paths were searched with the potential PET-MAD (PET-MAD-S 1.6, learned from r²SCAN without spin), with D3(BJ) added. From 2 choices of reacting atoms it relaxed 217 poses with the bonds half made, tried to climb from 29 of them to saddles, and drove the bonds from 20 other starts, and found 25 paths, repeats included. The choices were of these sorts: in place of an OH bonded to one Sn, with the molecule's hydrogen going straight to the OH; in place of an OH bonded to one Sn, with the acid's other oxygen binding. A second learned potential made 138 further searches for saddles and relaxed 200 poses of the adsorbed gas. The path that is given began as the second potential's proposal. 10 of the lowest paths were then tried in DFT. The record gives one that runs downhill from the gas if there is one, and otherwise the lowest, preferring those without side reactions. Each saddle has a negative curvature in DFT, and was followed down on both sides. A lower path, or another reaction altogether, may exist. Any barrier between the gas and the path's start wasn't searched for in DFT.", "zero_point_terms": "They are harmonic, from the vibrations of 17 atoms at and around the reacting bonds, with all the others held. Each is for r²SCAN+rVV10's own states, and needn't suit a method whose value is between others.", "warnings": "The optimiser's points go through the program's interface for dynamics, which can warn of a trajectory's energy whenever the search jumps to an unrelated structure. A real change of electronic state at a given structure shows against its single point, and is then listed as a doubt."}, "known_errors": ["This sort of step hasn't been checked against measurements. Where 17 of our saddles' energies from the gas were set against experiments, mostly for small molecules on silicon and metals, r²SCAN+rVV10 was off by 0.38 eV on average (70% of their mean size), and too low in 16. On the same structures the error was 0.30 eV (55%) in rev-vdW-DF2, 0.28 eV (51%) in RPBE.", "In 97 random steps of this kind, searched with one potential, a second search with twice the tries found a path more than 0.1 eV lower, or one with no barrier, in 16, where barriers averaged 0.9 eV. Three slower ones hadn't ended, and neither search can find a mechanism that wasn't among its routes.", "On our structures, mostly of non-metals, VASP's single points repeated 133 of r²SCAN+rVV10's barriers to 0.008 eV on average (1% of their mean size), and 159 reaction energies to 0.012 eV (1%). A finer k-mesh moved such values by under 0.01 eV on average (under 1%), and by 0.17 eV at most.", "Energies are electronic ones, extrapolated to no smearing, with no zero-point, thermal or entropy terms and no spin–orbit coupling. They hold for this slab and coverage, and the slab's size wasn't varied for this case."], "reacting_bonds": {"site_and_mechanism": "in place of an OH bonded to one Sn, with the molecule's hydrogen going straight to the OH", "bonds_to_form": ["H189–O174", "Sn144–O185"], "bonds_to_break": ["O185–H189"], "bonds_free_to_break_or_stay": ["Sn144–O174"]}, "outcome": "Two saddles were found on the path. The path's largest rise is from the path's end to the products apart.", "values": [{"quantity": "barrier", "definition": "The energy of saddle 2 less that of intermediate 1. It's the path's largest rise from a minimum to a later saddle.", "eV": {"r²SCAN+rVV10": 0.62, "HSE06-D3(BJ)": 0.66, "rev-vdW-DF2": 0.58, "RPBE": 0.75}, "agreement": "The slab's 3 methods with dispersion span 0.08 eV, or 13% of r²SCAN+rVV10's value.", "zero_point_term_to_add_eV": {"r²SCAN+rVV10": 0.02}}, {"quantity": "saddle's energy from the gas", "definition": "The energy of saddle 2 less that of the reactants apart. It's negative where the saddle lies below the gas's level.", "eV": {"r²SCAN+rVV10": -0.36, "HSE06-D3(BJ)": -0.47, "rev-vdW-DF2": -0.25, "RPBE": 0.56}, "agreement": "The slab's 3 methods with dispersion agree on the sign, and span 0.22 eV, or 61% of r²SCAN+rVV10's value. RPBE, without dispersion, has the opposite sign to r²SCAN+rVV10.", "zero_point_term_to_add_eV": {"r²SCAN+rVV10": 0.06}}, {"quantity": "reverse barrier", "definition": "The energy of saddle 2 less that of the path's end. It's the largest such rise on the way back from the path's end.", "eV": {"r²SCAN+rVV10": 0.9, "HSE06-D3(BJ)": 0.96, "rev-vdW-DF2": 0.81, "RPBE": 0.86}, "agreement": "The slab's 3 methods with dispersion span 0.15 eV, or 17% of r²SCAN+rVV10's value.", "zero_point_term_to_add_eV": {"r²SCAN+rVV10": 0.01}}, {"quantity": "largest rise", "definition": "Each method's own largest rise from one state to a later one, between the reactants and the products, among the states that it calculated. In r²SCAN+rVV10 it's from the path's end to the products apart.", "eV": {"r²SCAN+rVV10": 0.66, "HSE06-D3(BJ)": 0.66, "rev-vdW-DF2": 0.58, "RPBE": 0.75}, "agreement": "The slab's 3 methods with dispersion span 0.08 eV, or 12% of r²SCAN+rVV10's value.", "zero_point_term_to_add_eV": {"r²SCAN+rVV10": -0.1}}, {"quantity": "adsorption energy", "definition": "The energy of the adsorbed complex less that of the reactants apart. It's negative where the gas binds, before it reacts. Only places near the reacting sites were searched.", "eV": {"r²SCAN+rVV10": -0.9, "HSE06-D3(BJ)": -0.95, "rev-vdW-DF2": -0.76, "RPBE": -0.1}, "agreement": "The slab's 3 methods with dispersion agree on the sign, and span 0.19 eV, or 21% of r²SCAN+rVV10's value. RPBE, without dispersion, has the same sign as r²SCAN+rVV10.", "zero_point_term_to_add_eV": {"r²SCAN+rVV10": 0.02}}, {"quantity": "reaction energy", "definition": "The energy of the products apart less that of the reactants apart. It's negative where the step releases energy. The surface after was relaxed from this path's end, and may not be in its lowest form.", "eV": {"r²SCAN+rVV10": -0.6, "HSE06-D3(BJ)": -0.78, "rev-vdW-DF2": -0.49, "RPBE": -0.04}, "agreement": "The slab's 3 methods with dispersion agree on the sign, and span 0.29 eV, or 48% of r²SCAN+rVV10's value. RPBE, without dispersion, has the same sign as r²SCAN+rVV10.", "zero_point_term_to_add_eV": {"r²SCAN+rVV10": -0.05}}, {"quantity": "reaction energy to the lowest product found", "definition": "The same equation's energy, to the lowest product of a separate search over sites and conformers, which a learned potential proposed and DFT relaxed. No path to that product was calculated. This case's series take this value. Its route or site, before it relaxed: in place of an OH bonded to one Sn, with the molecule's hydrogen going straight to the OH. In it Sn144 is bonded to O126, O138, O135, O151, O185 and O154; O185 is bonded to S182 and Sn144.", "eV": {"r²SCAN+rVV10": -0.71, "HSE06-D3(BJ)": -0.91, "rev-vdW-DF2": -0.59, "RPBE": -0.16}, "agreement": "The slab's 3 methods with dispersion agree on the sign, and span 0.32 eV, or 45% of r²SCAN+rVV10's value. RPBE, without dispersion, has the same sign as r²SCAN+rVV10."}, {"quantity": "reaction energy before anything leaves", "definition": "The energy of the path's end less that of the reactants apart.", "eV": {"r²SCAN+rVV10": -1.26, "HSE06-D3(BJ)": -1.42, "rev-vdW-DF2": -1.05, "RPBE": -0.3}, "agreement": "The slab's 3 methods with dispersion agree on the sign, and span 0.37 eV, or 29% of r²SCAN+rVV10's value. RPBE, without dispersion, has the same sign as r²SCAN+rVV10.", "zero_point_term_to_add_eV": {"r²SCAN+rVV10": 0.05}}, {"quantity": "desorption energy of what leaves", "definition": "The energy of the products apart less that of the path's end. It includes the surface's relaxation afterwards, and no barrier to it was searched for.", "eV": {"r²SCAN+rVV10": 0.66, "HSE06-D3(BJ)": 0.64, "rev-vdW-DF2": 0.57, "RPBE": 0.26}, "agreement": "The slab's 3 methods with dispersion agree on the sign, and span 0.09 eV, or 14% of r²SCAN+rVV10's value. RPBE, without dispersion, has the same sign as r²SCAN+rVV10.", "zero_point_term_to_add_eV": {"r²SCAN+rVV10": -0.1}}], "rate_constants": {"about": "log₁₀ of rates in s⁻¹ over one saddle at one site, by harmonic transition-state theory. Each takes its method's energies, and r²SCAN+rVV10's quantum vibrations of the atoms that the zero-point terms cover, with those under 50 cm⁻¹ raised to that. The spread is that of the methods with dispersion. It isn't the whole error, since tunnelling, other paths, anharmonic motion and the other atoms' entropy are left out. None is given where a barrier is too low for the theory, or from a molecule that the method binds by under 3kT. They haven't been checked against measurements, and aren't rates of growth or etching.", "tables": [{"of": "From the gas over saddle 2. It's for a free site and an ideal gas at 1 Torr, and holds while adsorbed molecules mostly desorb again. None is given where they would mostly fill the site.", "rates": [{"celsius": 100, "log10_per_second": {"r²SCAN+rVV10": 3.5, "HSE06-D3(BJ)": null, "rev-vdW-DF2": 2.0, "RPBE": -9.0}}, {"celsius": 200, "log10_per_second": {"r²SCAN+rVV10": 2.7, "HSE06-D3(BJ)": 3.8, "rev-vdW-DF2": 1.5, "RPBE": -7.1}, "spread_in_decades": 2.3}, {"celsius": 300, "log10_per_second": {"r²SCAN+rVV10": 2.2, "HSE06-D3(BJ)": 3.1, "rev-vdW-DF2": 1.2, "RPBE": -5.9}, "spread_in_decades": 1.9}, {"celsius": 400, "log10_per_second": {"r²SCAN+rVV10": 1.8, "HSE06-D3(BJ)": 2.6, "rev-vdW-DF2": 1.0, "RPBE": -5.1}, "spread_in_decades": 1.6}]}, {"of": "From intermediate 1 over saddle 2.", "rates": [{"celsius": 100, "log10_per_second": {"r²SCAN+rVV10": 3.7, "HSE06-D3(BJ)": 3.2, "rev-vdW-DF2": 4.2, "RPBE": 2.0}, "spread_in_decades": 1.0}, {"celsius": 200, "log10_per_second": {"r²SCAN+rVV10": 5.6, "HSE06-D3(BJ)": 5.2, "rev-vdW-DF2": 6.0, "RPBE": 4.2}, "spread_in_decades": 0.8}, {"celsius": 300, "log10_per_second": {"r²SCAN+rVV10": 6.8, "HSE06-D3(BJ)": 6.5, "rev-vdW-DF2": 7.2, "RPBE": 5.7}, "spread_in_decades": 0.7}, {"celsius": 400, "log10_per_second": {"r²SCAN+rVV10": 7.7, "HSE06-D3(BJ)": 7.4, "rev-vdW-DF2": 8.0, "RPBE": null}, "spread_in_decades": 0.6}]}, {"of": "Backwards from the path's end over saddle 2. The molecule can desorb instead, so this doesn't rank gases by how readily they react.", "rates": [{"celsius": 100, "log10_per_second": {"r²SCAN+rVV10": -0.1, "HSE06-D3(BJ)": -0.8, "rev-vdW-DF2": 1.2, "RPBE": 0.4}, "spread_in_decades": 2.0}, {"celsius": 200, "log10_per_second": {"r²SCAN+rVV10": 2.5, "HSE06-D3(BJ)": 1.9, "rev-vdW-DF2": 3.5, "RPBE": 2.9}, "spread_in_decades": 1.6}, {"celsius": 300, "log10_per_second": {"r²SCAN+rVV10": 4.1, "HSE06-D3(BJ)": 3.6, "rev-vdW-DF2": 4.9, "RPBE": 4.4}, "spread_in_decades": 1.3}, {"celsius": 400, "log10_per_second": {"r²SCAN+rVV10": 5.3, "HSE06-D3(BJ)": 4.8, "rev-vdW-DF2": 6.0, "RPBE": null}, "spread_in_decades": 1.2}]}]}, "states": {"about": "All of these are r²SCAN+rVV10's, unless a key names another method. An atom's number is its place in the cell, and a bonded neighbour is any atom within about 1.3 times the sum of the covalent radii, which at a saddle can be a mere contact. Energies count from the surface before the step, with any arriving gas far away. An imaginary wavenumber is from DFT's curvature along a direction that the optimiser's model gave, so its size is a lower limit. Stiff vibrations are the harmonic ones above 1300 cm⁻¹, of the atoms around the reacting bonds alone. A slab's gap and edges are those of the whole thin slab at its k-points, surface states and underside included, so they aren't the material's own. Where a molecule has no bound empty level, its LUMO is a state of its box. The dipole is the whole cell's, and is positive where its positive end is on top.", "in_order": [{"state": "the surface before the step", "is": "a minimum", "lengths_Å": {"Sn144–O174": 2.02}, "stiff_vibrations_per_cm": [3737], "bonded_neighbours_Å": {"Sn144": "O174 2.02, O126 2.06, O138 2.07, O135 2.08, O151 2.09, O154 2.09", "O174": "H175 0.97, Sn144 2.02"}, "bader_charges_e": {"Sn144": 2.6, "O174": -1.24}, "gap_eV": {"r²SCAN+rVV10": 2.29, "HSE06-D3(BJ)": 3.39}, "band_edges_from_the_vacuum_eV": {"r²SCAN+rVV10": {"highest_filled": -7.49, "lowest_empty": -5.2}, "HSE06-D3(BJ)": {"highest_filled": -8.39, "lowest_empty": -5.0}}, "dipole_e_Å": -0.01}, {"state": "the arriving gas", "is": "a molecule of CH₄SO₃", "lengths_Å": {"O185–H189": 0.97}, "stiff_vibrations_per_cm": [1343, 1415, 1451, 1457, 3065, 3161, 3172, 3765], "bonded_neighbours_Å": {"O185": "H189 0.97, S182 1.61", "H189": "O185 0.97"}, "bader_charges_e": {"O185": -1.24, "H189": 0.62}, "homo_lumo_gap_eV": {"r²SCAN+rVV10": 7.47, "HSE06-D3(BJ)": 8.05}}, {"state": "the adsorbed complex", "is": "a minimum off the path, the lowest that was found with the gas whole, which may lie at another site", "energy_eV": -0.9, "lengths_Å": {"O185–H189": 1.05, "H189–O174": 1.47, "O183–H180": 1.77}, "bonded_neighbours_Å": {"O174": "H175 0.98, Sn144 2.06", "H180": "O171 0.98", "O183": "S182 1.45", "O185": "H189 1.05, S182 1.54", "H189": "O185 1.05"}, "bader_charges_e": {"O174": -1.25, "H180": 0.64, "O183": -1.41, "O185": -1.35, "H189": 0.66, "sum over the atoms from the gas": -0.07}, "gap_eV": {"r²SCAN+rVV10": 2.27, "HSE06-D3(BJ)": 3.37}, "dipole_e_Å": 0.27}, {"state": "the path's start", "is": "a minimum", "energy_eV": -0.79, "lengths_Å": {"H189–O174": 1.46, "Sn144–O185": 3.86, "O185–H189": 1.05, "Sn144–O174": 2.05}}, {"state": "saddle 1", "is": "a saddle", "energy_eV": -0.43, "lengths_Å": {"H189–O174": 1.0, "Sn144–O185": 3.8, "O185–H189": 1.94, "Sn144–O174": 2.16}, "angles_deg": {"O185–H189–O174": 144, "Sn144–O174–H189": 120, "H189–O185–Sn144": 45, "O174–Sn144–O185": 47}, "imaginary_wavenumber_per_cm": 360, "bonded_neighbours_Å": {"Sn144": "O126 2.04, O138 2.04, O154 2.06, O151 2.06, O135 2.07, O174 2.16", "O174": "H189 1.00, H175 1.00, Sn144 2.16", "O185": "S182 1.47", "H189": "O174 1.00"}, "bader_charges_e": {"Sn144": 2.62, "O174": -1.27, "O185": -1.42, "H189": 0.67}, "gap_eV": {"r²SCAN+rVV10": 0.5, "HSE06-D3(BJ)": 1.54}, "dipole_e_Å": -0.35}, {"state": "intermediate 1", "is": "a minimum", "energy_eV": -0.98, "lengths_Å": {"H189–O174": 1.05, "Sn144–O185": 4.78, "O185–H189": 3.1, "Sn144–O174": 2.15}, "bonded_neighbours_Å": {"Sn144": "O126 2.03, O138 2.05, O154 2.07, O135 2.07, O151 2.07, O174 2.15", "O174": "H175 1.00, H189 1.05, Sn144 2.15", "O185": "S182 1.47", "H189": "O174 1.05"}, "bader_charges_e": {"Sn144": 2.62, "O174": -1.29, "O185": -1.41, "H189": 0.67}, "gap_eV": {"r²SCAN+rVV10": 1.67, "HSE06-D3(BJ)": 2.74}, "dipole_e_Å": 0.08}, {"state": "saddle 2", "is": "a saddle", "energy_eV": -0.36, "lengths_Å": {"H189–O174": 0.99, "Sn144–O185": 2.73, "O185–H189": 2.42, "Sn144–O174": 3.0}, "angles_deg": {"O185–H189–O174": 96, "Sn144–O174–H189": 115, "H189–O185–Sn144": 86, "O174–Sn144–O185": 56}, "imaginary_wavenumber_per_cm": 84, "bonded_neighbours_Å": {"Sn144": "O138 2.03, O126 2.04, O151 2.04, O135 2.05, O154 2.06", "O174": "H175 0.98, H189 0.99", "O185": "S182 1.50", "H189": "O174 0.99"}, "bader_charges_e": {"Sn144": 2.57, "O174": -1.27, "O185": -1.41, "H189": 0.65}, "gap_eV": {"r²SCAN+rVV10": 1.8, "HSE06-D3(BJ)": 2.86}, "dipole_e_Å": -0.14}, {"state": "the path's end", "is": "a minimum", "energy_eV": -1.26, "lengths_Å": {"H189–O174": 0.98, "Sn144–O185": 2.1, "O185–H189": 2.79, "Sn144–O174": 4.8}, "bonded_neighbours_Å": {"Sn144": "O126 2.04, O138 2.05, O135 2.05, O151 2.07, O154 2.08, O185 2.10", "O174": "H175 0.96, H189 0.98", "O185": "S182 1.50, Sn144 2.10", "H189": "O174 0.98"}, "bader_charges_e": {"Sn144": 2.63, "O174": -1.2, "O185": -1.41, "H189": 0.63}, "gap_eV": {"r²SCAN+rVV10": 2.02, "HSE06-D3(BJ)": 3.15}, "dipole_e_Å": 0.19}, {"state": "the surface after the step", "is": "a minimum", "lengths_Å": {"Sn144–O185": 2.13}, "stiff_vibrations_per_cm": [1345, 1450, 1461, 3053, 3155, 3161], "bonded_neighbours_Å": {"Sn144": "O126 2.03, O138 2.05, O135 2.05, O151 2.06, O154 2.07, O185 2.13", "O185": "S182 1.53, Sn144 2.13"}, "bader_charges_e": {"Sn144": 2.62, "O185": -1.4}, "gap_eV": {"r²SCAN+rVV10": 1.9, "HSE06-D3(BJ)": 3.03}, "band_edges_from_the_vacuum_eV": {"r²SCAN+rVV10": {"highest_filled": -7.04, "lowest_empty": -5.14}, "HSE06-D3(BJ)": {"highest_filled": -7.97, "lowest_empty": -4.94}}, "dipole_e_Å": 0.03}, {"state": "the leaving gas", "is": "a molecule of H₂O", "lengths_Å": {"H189–O174": 0.96}, "stiff_vibrations_per_cm": [1641, 3812, 3912], "bonded_neighbours_Å": {"O174": "H175 0.96, H189 0.96", "H189": "O174 0.96"}, "bader_charges_e": {"O174": -1.14, "H189": 0.57}, "homo_lumo_gap_eV": {"r²SCAN+rVV10": 7.22, "HSE06-D3(BJ)": 7.97}}]}, "structures": {"about": "Positions in Å of the reacting groups and the atoms that hold them, with the vacuum along +z. The slab is periodic in its plane, so two bonded atoms may be printed a cell apart. The minima and saddles are r²SCAN+rVV10's.", "the path's start": "O126 5.99 8.19 16.45; O135 3.84 8.46 18.28; O138 6.45 10.27 18.34; Sn144 5.90 8.29 18.50; O151 5.35 6.29 18.62; O154 7.97 8.14 18.70; O174 5.54 8.53 20.51; H175 4.76 7.98 20.72; C181 8.48 7.29 24.24; S182 7.77 8.46 23.14; O183 6.70 9.16 23.78; O184 8.86 9.26 22.60; O185 7.23 7.51 22.04; H186 7.68 6.64 24.62; H187 8.94 7.85 25.05; H188 9.23 6.71 23.70; H189 6.54 7.99 21.42", "saddle 1": "O126 5.98 8.19 16.43; O135 3.87 8.46 18.32; O138 6.43 10.25 18.39; Sn144 5.92 8.27 18.46; O151 5.36 6.29 18.61; O154 7.96 8.14 18.66; O174 5.39 8.46 20.54; H175 4.64 7.83 20.74; C181 8.30 7.64 24.24; S182 7.88 8.48 22.75; O183 6.59 9.14 22.97; O184 8.98 9.43 22.52; O185 7.76 7.48 21.69; H186 7.52 6.91 24.46; H187 8.37 8.37 25.04; H188 9.26 7.14 24.10; H189 6.09 8.36 21.25", "saddle 2": "O126 5.97 8.20 16.46; O135 3.90 8.46 18.41; O138 6.42 10.22 18.51; Sn144 5.94 8.25 18.50; O151 5.35 6.29 18.65; O154 7.99 8.13 18.61; O174 4.59 9.04 21.07; H175 4.04 8.23 21.05; C181 7.63 6.36 23.17; S182 7.31 7.82 22.23; O183 6.35 8.62 22.97; O184 8.59 8.46 21.98; O185 6.68 7.31 20.96; H186 6.69 5.84 23.34; H187 8.08 6.67 24.11; H188 8.32 5.73 22.60; H189 5.17 8.97 21.87", "the path's end": "O126 5.98 8.19 16.44; O135 3.87 8.46 18.37; O138 6.45 10.26 18.37; Sn144 5.91 8.28 18.47; O151 5.35 6.30 18.65; O154 7.97 8.14 18.69; O174 4.75 11.04 22.23; H175 4.85 11.96 22.49; C181 4.89 7.68 22.86; S182 6.27 8.11 21.86; O183 6.90 9.28 22.45; O184 7.13 6.95 21.75; O185 5.64 8.49 20.55; H186 4.26 8.56 22.97; H187 5.28 7.35 23.82; H188 4.35 6.89 22.35; H189 5.62 10.61 22.36"}, "run_times": ["search for the step's paths with the learned potential PET-MAD and D3(BJ) (189 atoms): 7,353 s on 16 vCPUs (AMD EPYC).", "first guesses at the step's saddles with the learned potential PET-MAD and D3(BJ) (189 atoms): 360 s on 16 vCPUs (AMD EPYC).", "searches for saddles and their ends with a learned potential, and not DFT, 3 runs (189 atoms): 20 to 295 s each on one shared H100.", "turning groups about their bonds, with no energies: 2 s on 4 vCPUs (Intel Xeon).", "relaxations with a learned potential, and not DFT, 2 runs (186 to 189 atoms): 21 to 37 s each on one shared H100.", "checks of the proposed structures with the learned potential PET-MAD and D3(BJ), 2 runs (189 atoms): 76 to 293 s each on 8 vCPUs (AMD EPYC).", "r²SCAN+rVV10 relaxation in our DFT code, with the learned potential PET-MAD choosing the steps, 10 runs (180 to 189 atoms): 51 to 253 s each on 16 vCPUs (AMD EPYC, Intel Xeon).", "r²SCAN+rVV10 single point in our DFT code, with a search for lower electronic states, 15 runs (180 to 189 atoms): 71 to 294 s each on 16 vCPUs (AMD EPYC, Intel Xeon, Intel Xeon 6975P-C).", "r²SCAN+rVV10 relaxation of a molecule in our DFT code, with the learned potential PET-MAD choosing the steps, 2 runs (3 to 9 atoms): 24 to 50 s each on 8 vCPUs (AMD EPYC, Intel Xeon).", "r²SCAN+rVV10 single point of a molecule in our DFT code, with a search for lower electronic states, 2 runs (3 to 9 atoms): 28 to 58 s each on 8 vCPUs (AMD EPYC, Intel Xeon).", "r²SCAN+rVV10 search for saddles and their ends in our DFT code, with the learned potential PET-MAD choosing the steps (189 atoms): 3,050 s on 16 vCPUs (AMD EPYC).", "search for the lowest product with the learned potential PET-MAD and D3(BJ) (189 atoms): 540 s on 16 vCPUs (Intel Xeon).", "rev-vdW-DF2 single point in our DFT code, with a search for lower electronic states, 2 runs (180 to 186 atoms): 87 to 106 s each on 16 vCPUs (AMD EPYC, Intel Xeon).", "RPBE single point in our DFT code, with a search for lower electronic states, 2 runs (180 to 186 atoms): 76 to 78 s each on 16 vCPUs (AMD EPYC).", "HSE06-D3(BJ) single point in our DFT code, with a search for lower electronic states (186 atoms): 543 s on 16 vCPUs (Intel Xeon).", "ωB97M-V single point in our DFT code, with a search for lower electronic states (186 atoms): 1,400 s on 16 vCPUs (Intel Xeon).", "rev-vdW-DF2 single point of a molecule in our DFT code, with a search for lower electronic states, 2 runs (3 to 9 atoms): 15 to 24 s each on 8 vCPUs (AMD EPYC, Intel Xeon).", "RPBE single point of a molecule in our DFT code, with a search for lower electronic states, 2 runs (3 to 9 atoms): 9 to 15 s each on 8 vCPUs (AMD EPYC, Intel Xeon).", "HSE06-D3(BJ) single point of a molecule in our DFT code, with a search for lower electronic states, 2 runs (3 to 9 atoms): 21 to 26 s each on 8 vCPUs (AMD EPYC, Intel Xeon).", "HSE06-D3(BJ) single point in our DFT code, with a search for lower electronic states (180 atoms): 20 s on one H200.", "rev-vdW-DF2 single points on 6 structures in our DFT code, with a search for lower electronic states (189 atoms): 1,216 s on 16 vCPUs (Intel Xeon).", "RPBE single points on 6 structures in our DFT code, with a search for lower electronic states (189 atoms): 318 s on 16 vCPUs (AMD EPYC).", "HSE06-D3(BJ) single points on 6 structures in our DFT code, with a search for lower electronic states (189 atoms): 5,509 s on 16 vCPUs (Intel Xeon).", "r²SCAN+rVV10 force constants by finite differences in our DFT code, 7 runs (180 to 189 atoms): 614 to 2,735 s each on 16 vCPUs (AMD EPYC, Intel Xeon).", "r²SCAN+rVV10 force constants by finite differences in our DFT code, 2 runs (3 to 9 atoms): 86 to 185 s each on 8 vCPUs (AMD EPYC, Intel Xeon)."]}